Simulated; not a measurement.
{"formula": "SrCo(AsO4)(OH)", "space_group": "P2_12_12_1", "property": "electric field gradients and quadrupole couplings", "method": {"name": "r²SCAN+U (U = 2.3 eV on Co)", "program": "dft", "known_error": "In our tests on 74 crystals, none a known magnet or with a U, 83 quadrupole couplings lay typically 10% from the measured ones, but small ones can be far off, and in four salts with nearly degenerate d orbitals Fe's Mössbauer splittings were mostly 1.6 to 3 times too large."}, "notes": ["The gradients are for atoms at rest. Vzz is the tensor's principal value of largest size. A coupling is the size of eQVzz/h, for the isotope's tabulated quadrupole moment Q (Stone, IAEA, INDC(NDS)-0833, 2021). A site's number counts its element's sites in the structure's order.", "The gradients are those of the magnetic state, whose order, uneven filling of the orbitals or slight distortion can give a site a gradient or an asymmetry that the structure's symmetry forbids. Where it makes a site's atoms differ, the largest is given. An NQR line leaves out the hyperfine field of that order, which would split it.", "Our tests had no ²H. Where water or a CH₃, NH₃ or NH₄ group turns, a measured coupling is an average, and can be far smaller.", "The remaining notes are on the crystal's structure and ground state.", "In our tests on oxides, the gap in r²SCAN with a U missed measured ones by 0.5 eV on average, and was about as often too wide as too narrow.", "r²SCAN+U can choose the wrong magnetic order, or give one to a crystal that really has none."], "caution": "The crystal's structure or ground state is in some doubt; see the notes after the results.", "values": {"sites": {"Sr": {"Vzz_1e21_V_per_m2": -5.62, "asymmetry": 0.21, "isotope": "87Sr", "quadrupole_coupling_size_MHz": 41.5, "highest_NQR_line_MHz": 6.89}, "Co": {"Vzz_1e21_V_per_m2": 10.3, "asymmetry": 0.3, "isotope": "59Co", "quadrupole_coupling_size_MHz": 104, "highest_NQR_line_MHz": 22.1}, "H": {"Vzz_1e21_V_per_m2": 3.65, "asymmetry": 0.02, "isotope": "2H", "quadrupole_coupling_size_MHz": 0.252, "highest_NQR_line_MHz": 0.19}, "As": {"Vzz_1e21_V_per_m2": 2.96, "asymmetry": 0.71, "Vzz_axis": "at 66° to its shortest bond (to O)", "isotope": "75As", "quadrupole_coupling_size_MHz": 22.2, "highest_NQR_line_MHz": 12.0}, "O1": {"Vzz_1e21_V_per_m2": 9.86, "asymmetry": 0.25, "isotope": "17O", "quadrupole_coupling_size_MHz": 6.11, "highest_NQR_line_MHz": 1.81}, "O2": {"Vzz_1e21_V_per_m2": 13.3, "asymmetry": 0.22, "isotope": "17O", "quadrupole_coupling_size_MHz": 8.23, "highest_NQR_line_MHz": 2.44}, "O3": {"Vzz_1e21_V_per_m2": 12.5, "asymmetry": 0.06, "isotope": "17O", "quadrupole_coupling_size_MHz": 7.76, "highest_NQR_line_MHz": 2.33}, "O4": {"Vzz_1e21_V_per_m2": 13.3, "asymmetry": 0.12, "isotope": "17O", "quadrupole_coupling_size_MHz": 8.22, "highest_NQR_line_MHz": 2.46}, "O5": {"Vzz_1e21_V_per_m2": 13.2, "asymmetry": 0.18, "isotope": "17O", "quadrupole_coupling_size_MHz": 8.14, "highest_NQR_line_MHz": 2.43}}}, "structure": {"cell": {"a": 6.054, "b": 7.617, "c": 9.223}, "sites": [["Sr", "4a", 0.0264, 0.1358, 0.1675], ["Co", "4a", 0.2434, 0.2582, 0.5062], ["H", "4a", 0.0102, 0.9946, 0.4889], ["As", "4a", 0.0131, 0.6168, 0.6867], ["O", "4a", 0.0033, 0.104, 0.4344], ["O", "4a", 0.0088, 0.9408, 0.9284], ["O", "4a", 0.0673, 0.7876, 0.5751], ["O", "4a", 0.2293, 0.1414, 0.7224], ["O", "4a", 0.2377, 0.6053, 0.797]], "relaxed_in": "r²SCAN+U (U = 2.3 eV on Co)", "starting_structure": "a calculated one from the Materials Project"}, "ground_state": {"method": "r²SCAN+U", "program": "dft", "energy_above_hull_meV_per_atom": 0, "magnetic_order": "antiferromagnetic"}, "notes_on_the_results": {"notes": ["By Löwdin's projections, As's p orbital along the axis of Vzz holds 0.67 electrons, and the two across it 0.67 each on average. These counts move charge from anions to cations, so they compare only between sites with like neighbours, and to about 0.03 electron. In our tests an imbalance of under 0.2 electron followed the gradient poorly.", "The remaining notes are on the crystal's structure and ground state.", "The electrons with a U may settle in several states, and this is the lowest that a search found in this cell."]}, "run_times": {"this_property": ["r²SCAN+U single point with electric field gradients (36 atoms, 96 k-points, spin-polarised): 2.6 min on 16 vCPUs (AMD EPYC).", "r²SCAN+U single point (36 atoms, 96 k-points, spin-polarised): 3.8 min on 16 vCPUs (AMD EPYC).", "Together these used 1.7 vCPU-hours."]}}